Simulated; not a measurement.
{"formula": "CaPtGeSi", "space_group": "Cmcm", "property": "band gap", "method": {"name": "HSE06, without phonons or spin–orbit coupling", "program": "dft", "known_error": "In our tests HSE06 closed several narrow gaps, of up to 0.3 eV, and an optical one of 0.75 eV. A zero can also be false where the real crystal has a lower symmetry."}, "values": {"band_gap_eV": 0.0, "band_gap_with_spin_orbit_eV": null}, "structure": {"cell": {"a": 4.268, "b": 17.722, "c": 4.095}, "sites": [["Ca", "4c", 0, 0.1076, 0.25], ["Pt", "4c", 0, 0.3198, 0.25], ["Ge", "4c", 0, 0.4599, 0.25], ["Si", "4c", 0, 0.7519, 0.25]], "relaxed_in": "r²SCAN", "starting_structure": "a guess, made by putting other elements into another crystal's structure, and relaxing or resizing it with learned potentials"}, "ground_state": {"method": "r²SCAN", "program": "dft", "energy_above_hull_meV_per_atom": 0, "band_gap_eV": 0.0, "band_gap_with_spin_orbit_eV": 0.0, "magnetic_order": "none"}, "notes_on_the_results": {"notes": ["HSE06 with spin–orbit coupling wasn't run, since so plain a metal would have no gap with it either."]}, "run_times": {"this_property": ["HSE06 single point with band energies (8 atoms, 100 k-points, bands at 8 k-points): 1.9 min on 16 vCPUs (AMD EPYC)."]}}